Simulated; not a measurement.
{"step": "IrCp(CO)2* → Ir(CO)2* + (Cp)*", "abbreviations": {"Cp": "cyclopentadienyl, C5H5"}, "face": "Ir(100)", "about": "Part of a network of reactions for the thermal atomic layer deposition of Ir on itself. The slab was cut from the crystal at rev-vdW-DF2's lattice (a = 3.859 Å), and is 7.7 Å thick, with its lowest 60% of atoms held. In rev-vdW-DF2 its surface energy is 22% above that of the lowest face that was tried, (111). In rev-vdW-DF2's tests of this slab with Cl, CO and an adatom, a finer k-mesh than the energies' moved an energy of adsorption by up to 0.009 eV (0.5%), a wider cell (where the site was the same) by 0.02 eV (0.9%), and more held layers by 0.06 eV (3.3%), where the percentages are of those energies' mean size. This face is as it was cut. A real clean Ir(100) takes on a denser, nearly hexagonal top layer, which many adsorbates undo, and which wasn't calculated.", "method": "Plane-wave PAW DFT in our DFT code. rev-vdW-DF2 made the structures and vibrations, from starts that learned potentials proposed, and r²SCAN+rVV10, optB88-vdW and RPBE are single points on those structures. optB88-vdW is close kin to rev-vdW-DF2, so their agreement shows little, and RPBE has no dispersion, so it binds large fragments too weakly. A star marks what is adsorbed. Each fragment is alone in its cell on a clean face, where a film that grows is crowded and rough. Energies are electronic, with no zero-point energy unless they say so. The slab is Ir125, with its lowest 75 atoms held, in a cell of 1.86 nm² by 25 Å, with a dipole correction. Its k-mesh is 2×2 shifted for structures and 3×3 shifted for energies, which are extrapolated from a Gaussian smearing of 0.2 eV. Each energy had a search for lower electronic states. rev-vdW-DF2's also tested for a magnet, and the other methods have spin only where it found one. Wavenumbers are with the slab held still, so by the reduced mass the stretch of a bond to one of its atoms is too low, by up to about half where that atom is much the lighter. Reactants and products are each at their lowest found, and apart, from runs that aren't among those timed here. For a metal complex that any cycle doses, a whole silane, H2, O2, O3 and N2O, that is only among the forms in which it lands from the gas. Free molecules and solids were relaxed in rev-vdW-DF2 too, in cells and meshes of their own, and each method has one cutoff for them and the slab. Atoms count as bonded within 1.22 times the sum of their covalent radii plus 0.1 Å, and hollows of different stacking aren't told apart.", "search": "The learned potential PET-MAD began 32 scans, and refined the lowest, which it also tried at 24 other places. Another learned potential climbed from 32 copies of the lowest tops. DFT tried 4 of the lowest paths, and a lower one may exist. Moves between sites and conformers are taken to be faster than the step. One calculator jumped between all these structures, which is the likely cause of any warning on its trajectory's energy.", "known_errors": ["Against 15 barriers of small molecules on Ru, Rh, Ir and NiAl, derived from measurements (three are those of functionals that match molecular beams, one of them RPBE), the mean absolute error was 0.41 eV (46% of the mean size) in rev-vdW-DF2, 0.50 (55%) in r²SCAN+rVV10, 0.35 (39%) in optB88-vdW and 0.16 (18%) in RPBE. On average rev-vdW-DF2 put the 7 from the gas 0.56 eV (77%) too low, the 5 splittings on the surface 0.29 eV (31%) too low and the 3 recombinations 0.28 eV (22%) too high. In rev-vdW-DF2, 29 differences between them of over 0.2 eV (0.87 on average) were 58% off, and 86% had the right sign. So rev-vdW-DF2 missed our pass mark (0.2 eV and 25%, with differences under 50% off and 85% right in sign). RPBE met it. Trends between faces are barely tested. No measured case had a halogen, a precursor or a large ligand, or was on Mo or a silicide.", "In all 26 whole reactions that were checked against tabulated enthalpies (of metal halides, carbonyls and RuO₄), all four methods put the way from the gaseous precursor to the film too far uphill, by a mean 1.6 to 1.9 eV a molecule (47% to 57% of the mean size). Their spread doesn't show this error, and how it's shared among the steps is unknown.", "A random 162 steps were searched again on PET-MAD alone, about three times as hard and from another seed. In rev-vdW-DF2 its top was over 0.1 eV lower (about 14% of a typical barrier) in 24, and that much higher in 11. Only 10 of the lower ones were converged saddles that lead to the products, and those were at most 0.5 eV lower.", "As a test of the program alone, VASP made r²SCAN+rVV10 single points on the same structures for 1099 steps of smaller fragments without spin. Its barriers differed from our DFT code's by a mean 0.004 eV (0.6% of their mean size), and by at most 0.03."], "outcome": "The top is a saddle that was converged on DFT's forces, with a negative curvature along its mode. DFT relaxations from its two sides gave the structures before and after it. Those could stop at 0.05 eV/Å, so either may be a shelf and no true minimum.", "top_above_the_reactants_eV": {"rev-vdW-DF2": 0.73, "r²SCAN+rVV10": 0.76, "optB88-vdW": 0.64, "RPBE": 0.6, "range": "0.16 eV, 23% of their mean size (0.12 eV without RPBE)"}, "top_above_the_free_molecule_eV": {"rev-vdW-DF2": -3.97, "r²SCAN+rVV10": -4.52, "optB88-vdW": -3.88, "RPBE": -1.89, "range": "2.63 eV, 74% of their mean size (0.64 eV without RPBE)", "signs": "agree"}, "reaction_energy_eV": {"rev-vdW-DF2": -0.64, "r²SCAN+rVV10": -0.68, "optB88-vdW": -0.7, "RPBE": -0.87, "range": "0.23 eV, 32% of their mean size (0.06 eV without RPBE)", "signs": "agree"}, "rates": {"about": "By transition-state theory, at kT/h over the highest in free energy of the top and the two sides, with no tunnelling, diffusion or count of equivalent paths. Where two fragments meet, a constant is per site, and is to be multiplied by both coverages. The adsorbate's atoms vibrate harmonically on a rigid slab, with imaginary modes and those under 50 cm⁻¹ raised to that, which understates the entropy of what is loosely bound.", "°C": [200, 300, 400], "forward": {"rev-vdW-DF2_zero_point_change_to_the_top_eV": -0.01, "rev-vdW-DF2_prefactor_over_the_top_at_300_°C_per_s": "1.3e+13", "log10_rate_constant_per_s": {"rev-vdW-DF2": [5.5, 6.8, 7.8], "r²SCAN+rVV10": [5.1, 6.6, 7.6], "optB88-vdW": [6.4, 7.6, 8.5], "RPBE": [6.9, 8.0, 8.8], "range": [1.8, 1.4, 1.2], "range_without_RPBE": [1.3, 1.0, 0.9]}}, "backward": {"rev-vdW-DF2_zero_point_change_to_the_top_eV": -0.02, "rev-vdW-DF2_prefactor_over_the_top_at_300_°C_per_s": "8.4e+11", "log10_rate_constant_per_s": {"rev-vdW-DF2": [-2.5, 0.0, 1.8], "r²SCAN+rVV10": [-3.2, -0.6, 1.3], "optB88-vdW": [-2.2, 0.3, 2.0], "RPBE": [-3.5, -0.8, 1.1], "range": [1.3, 1.1, 0.9], "range_without_RPBE": [1.0, 0.9, 0.7]}}, "from_the_gas": {"about": "Of an ideal gas that is trapped at every collision, and then either leaves or takes this step, on 15 sites a nm².", "collisions_per_site_and_s_at_10_Pa": [4600.0, 4100.0, 3800.0], "log10_chance_per_collision": {"rev-vdW-DF2": [0.0, 0.0, 0.0], "r²SCAN+rVV10": [0.0, 0.0, 0.0], "optB88-vdW": [0.0, 0.0, 0.0], "RPBE": [0.0, 0.0, 0.0], "range": [0.0, 0.0, 0.0], "range_without_RPBE": [0.0, 0.0, 0.0]}}}, "in_rev-vdW-DF2": {"apart": {"IrCp(CO)2*": "Ir to 4 Ir; C to 1 Ir (×5)", "Ir(CO)2*": "Ir to 4 Ir", "(Cp)*": "C to 1 Ir (×5)"}, "along_the_path": {"before": {"eV_against_the_top_on_the_structures_mesh": -0.34, "parting_Ir1–C2_Å": 2.39, "bonded": "Ir to 4 Ir; C to 1 Ir (×6)"}, "top": {"eV_against_the_top_on_the_structures_mesh": 0.0, "parting_Ir1–C2_Å": 3.46, "bonded": "Ir to 2 Ir; C to 1 Ir (×6)"}, "after": {"eV_against_the_top_on_the_structures_mesh": -1.38, "parting_Ir1–C2_Å": 4.63, "bonded": "Ir to 4 Ir; C to 1 Ir (×6)"}}, "at_the_top": {"bonds_to_the_slab_Å": {"Ir1–Ir(s)": [2.47, 2.73], "C2–Ir(s)": [2.16], "C4–Ir(s)": [2.24], "C6–Ir(s)": [2.31], "C8–Ir(s)": [2.14], "C10–Ir(s)": [2.17], "C14–Ir(s)": [2.03]}, "own_bonds_Å": {"C2–C4": 1.48, "C4–C6": 1.43, "C6–C8": 1.47, "C2–C10": 1.51, "C8–C10": 1.5, "Ir1–C12": 1.85, "C12–O13": 1.16, "Ir1–C14": 1.98, "C14–O15": 1.19}, "bader_charge_e": -0.33, "bader_charges_e": {"Ir1": 0.26, "C2": -0.1, "C4": -0.09, "C6": -0.09, "C8": -0.09, "C10": -0.1, "C12": 0.91, "O13": -1.08, "C14": 0.76, "O15": -1.06}, "work_function_eV": {"clean": 5.81, "with_it": 5.45}, "d_band_centre_of_the_bonded_atoms_when_clean_eV": -2.03, "largest_move_of_a_slab_atom_Å": 0.16, "wavenumbers_cm-1": "31i 39 43 48 82 97 135 140 156 213 319 332 380 391 400 418 439 471 510 584 609 737 750 798 825 833 893 904 913 927 963 1007 1037 1191 1205 1253 1301 1340 1744 1973 2988 3002 3037 3098 3111", "structure_Å": "Ir1 0.00 0.00 2.22; C2 -3.29 1.09 2.05; H3 -2.49 1.48 2.69; C4 -4.63 1.69 2.16; H5 -4.79 2.69 2.58; C6 -5.62 0.66 2.15; H7 -6.64 0.78 2.52; C8 -4.96 -0.66 2.05; H9 -5.34 -1.49 2.65; C10 -3.48 -0.41 2.02; H11 -2.86 -1.00 2.71; C12 0.69 -1.04 3.60; O13 1.23 -1.67 4.41; C14 0.65 1.86 2.05; O15 1.03 2.65 2.86; Ir(s) -0.01 -1.12 0.03; Ir(s) -0.01 1.75 0.14; Ir(s) -2.76 1.67 0.05; Ir(s) -5.52 1.71 0.10; Ir(s) -5.49 -1.07 0.03; Ir(s) -2.79 -1.04 0.06"}}, "notes": ["Whatever has over nine atoms other than H is in a wider cell than the rest. Each energy is taken against its own cell's clean slab."], "doubts": ["Some of these results are doubtful; see the notes after them."], "notes_on_the_results": {"doubts": ["IrCp(CO)2* has a ring that lies on the slab, and holds its Ir by only one carbon, so it's well on the way to splitting.", "On PET-MAD the molecule broke as it landed in 70 of 112 tries, so it probably also has a faster way to split than this one."]}, "run_times": ["a search for a fragment's poses with the learned potential PET-MAD (140 atoms): 2,333 s on 16 vCPUs (AMD EPYC).", "a search for a step's saddles with the learned potential PET-MAD (140 atoms): 2,911 s on 16 vCPUs (AMD EPYC).", "rev-vdW-DF2 search for a saddle and its ends in our DFT code, with the learned potential PET-MAD choosing the steps, 2 runs (140 atoms): 2,397 to 3,330 s each on 16 vCPUs (AMD EPYC).", "rev-vdW-DF2 relaxation of a slab in our DFT code (125 atoms): 186 s on 16 vCPUs (Intel Xeon).", "a run of our DFT code that needed more memory, 2 runs (125 to 140 atoms): 358 to 450 s each on 16 vCPUs (AMD EPYC, Intel Xeon).", "rev-vdW-DF2 single point on a slab in our DFT code, with a search for lower electronic states, 2 runs (125 to 140 atoms): 849 to 863 s each on 32 vCPUs (Intel Xeon).", "r²SCAN+rVV10 single point on a slab in our DFT code, with a search for lower electronic states, 2 runs (125 to 140 atoms): 405 to 526 s each on 16 vCPUs (AMD EPYC).", "optB88-vdW single point on a slab in our DFT code, with a search for lower electronic states, 2 runs (125 to 140 atoms): 155 to 221 s each on 16 vCPUs (AMD EPYC).", "RPBE single point on a slab in our DFT code, with a search for lower electronic states, 2 runs (125 to 140 atoms): 196 to 231 s each on 16 vCPUs (AMD EPYC, Intel Xeon).", "rev-vdW-DF2 single point on a slab in our DFT code, with a search for lower electronic states (125 atoms): 291 s on 16 vCPUs (Intel Xeon).", "searches for saddles and their ends with a learned potential, and not DFT (140 atoms): 31 s on one shared H100.", "rev-vdW-DF2 force constants of an adsorbate by finite differences in our DFT code, 3 runs (140 atoms): 1,406 to 1,777 s each on 16 vCPUs (AMD EPYC)."]}